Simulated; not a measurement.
{"formula": "U2Pu3O10", "space_group": "C2/m", "property": "electric field gradients and quadrupole couplings", "method": {"name": "r²SCAN+U (U = 1 eV on uranium and 1 eV on Pu)", "program": "dft", "known_error": "In our tests on 74 crystals, none a known magnet or with a U, 83 quadrupole couplings lay typically 10% from the measured ones, but small ones can be far off, and in four salts with nearly degenerate d orbitals Fe's Mössbauer splittings were mostly 1.6 to 3 times too large."}, "notes": ["The gradients are for atoms at rest. Vzz is the tensor's principal value of largest size. A coupling is the size of eQVzz/h, for the isotope's tabulated quadrupole moment Q (Stone, IAEA, INDC(NDS)-0833, 2021). A site's number counts its element's sites in the structure's order.", "Spin–orbit coupling is left out, which can move the gradients at and beside U and Pu. In our tests it moved some heavy elements' by next to nothing, and Bi's in Bi₂Se₃ by over half.", "The remaining notes are on the crystal's structure and ground state.", "The ground state's moments on uranium and plutonium are the spins alone, without the orbital moments that spin–orbit coupling brings. The real moments on uranium and plutonium, and their order, may be quite different, or they may vanish.", "In our tests on UO₂, CeO₂ and CeF₃, the gap in r²SCAN+U was about 1 to 3 eV too narrow (against the measured gaps in Chen and Kaltsoyannis, J. Phys. Chem. C 126, 11426, 2022; Lukens et al., Chemical Science, 2023; and Itoh et al., Journal of Luminescence, 2009).", "r²SCAN+U can choose the wrong magnetic order, or give one to a crystal that really has none."], "caution": "The crystal's structure or ground state is in some doubt; see the notes after the results.", "structure": {"cell": {"a": 12.136, "b": 5.432, "c": 8.595, "beta": 134.99}, "sites": [["U", "4i", 0.2006, 0, 0.8003], ["Pu", "2a", 0, 0, 0], ["Pu", "4i", 0.3991, 0, 0.5997], ["O", "4h", 0, 0.2497, 0.5], ["O", "8j", 0.1014, 0.2507, 0.9021], ["O", "8j", 0.2002, 0.2524, 0.3009]], "relaxed_in": "r²SCAN+U (U = 1 eV on uranium and 1 eV on Pu)", "starting_structure": "a guess, made by putting other elements into another crystal's structure, and relaxing or resizing it with learned potentials"}, "values": {"sites": {"U": {"Vzz_1e21_V_per_m2": null}, "Pu1": {"Vzz_1e21_V_per_m2": null}, "Pu2": {"Vzz_1e21_V_per_m2": null}, "O1": {"Vzz_1e21_V_per_m2": -0.96, "asymmetry": 0.31, "isotope": "17O", "quadrupole_coupling_size_MHz": 0.592, "highest_NQR_line_MHz": 0.174}, "O2": {"Vzz_1e21_V_per_m2": -0.99, "asymmetry": 0.09, "isotope": "17O", "quadrupole_coupling_size_MHz": 0.615, "highest_NQR_line_MHz": 0.184}, "O3": {"Vzz_1e21_V_per_m2": 0.89, "asymmetry": 0.62, "isotope": "17O", "quadrupole_coupling_size_MHz": 0.549, "highest_NQR_line_MHz": 0.155}}}, "ground_state": {"method": "r²SCAN+U", "program": "dft", "energy_above_hull_meV_per_atom": 5, "magnetic_order": "ferromagnetic"}, "notes_on_the_results": {"notes": ["In 10²¹ V/m², Vzz comes out as −10.9 (asymmetry 0.41) at U, −10.8 (asymmetry 0.50) at Pu1 and +9.83 (asymmetry 0.50) at Pu2. That isn't given as a value, since the f shell may be partly filled, and this calculation can't be relied on for which of its orbitals are filled.", "By Löwdin's projections, O1's p orbital along the axis of Vzz holds 1.62 electrons, and the two across it 1.61 each on average; O2's p orbital along the axis of Vzz holds 1.62 electrons, and the two across it 1.60 each on average; O3's p orbital along the axis of Vzz holds 1.60 electrons, and the two across it 1.62 each on average. These counts move charge from anions to cations, so they compare only between sites with like neighbours, and to about 0.03 electron. In our tests an imbalance of under 0.2 electron followed the gradient poorly.", "The gradients are those of the magnetic state, whose order, uneven filling of the orbitals or slight distortion can give a site a gradient or an asymmetry that the structure's symmetry forbids. Where it makes a site's atoms differ, the largest is given. Vzz runs from −0.96 to −0.84 at O1, from −0.99 to −0.52 at O2 and from −0.71 to +0.89 at O3. An NQR line leaves out the hyperfine field of that order, which would split it.", "The remaining notes are on the crystal's structure and ground state.", "An order of the f orbitals shifts atoms by up to 0.05 Å, which is averaged out in the structure that is given.", "The electrons with a U may settle in several states, and this is the lowest that a search found in this cell."]}, "run_times": {"this_property": ["r²SCAN+U single point with electric field gradients (15 atoms, 256 k-points, spin-polarised): 1.7 min on 16 vCPUs (AMD EPYC).", "r²SCAN+U single point (15 atoms, 256 k-points, spin-polarised): 1.7 min on 16 vCPUs (AMD EPYC).", "Together these used 54 vCPU-minutes."]}}